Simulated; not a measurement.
{"formula": "C9H6INO", "space_group": "P2_1/c", "property": "electric field gradients and quadrupole couplings", "method": {"name": "r²SCAN+rVV10", "program": "dft", "known_error": "In our tests on 74 crystals, 83 quadrupole couplings of various elements lay typically 10% from the measured ones, and within 25% four times in five, though small ones can be far off."}, "notes": ["The gradients are for atoms at rest. Vzz is the tensor's principal value of largest size. A coupling is the size of eQVzz/h, for the isotope's tabulated quadrupole moment Q (Stone, IAEA, INDC(NDS)-0833, 2021). A site's number counts its element's sites in the structure's order.", "Spin–orbit coupling is left out, which can move the gradients at and beside I. In our tests it moved some heavy elements' by next to nothing, and Bi's in Bi₂Se₃ by over half.", "Our tests had no ²H, and no ¹⁴N in a molecule. Where water or a CH₃, NH₃ or NH₄ group turns, a measured coupling is an average, and can be far smaller.", "The remaining notes are on the crystal's structure and ground state.", "In a crystal of molecules, the gap in r²SCAN+rVV10 was typically 35 to 45% narrower than by G₀W₀ in our tests."], "values": {"sites": {"C1": {"Vzz_1e21_V_per_m2": 2.88, "asymmetry": 0.27}, "C2": {"Vzz_1e21_V_per_m2": 2.73, "asymmetry": 0.3}, "C3": {"Vzz_1e21_V_per_m2": 2.76, "asymmetry": 0.38}, "C4": {"Vzz_1e21_V_per_m2": 2.61, "asymmetry": 0.47}, "C5": {"Vzz_1e21_V_per_m2": -2.6, "asymmetry": 0.07}, "C6": {"Vzz_1e21_V_per_m2": 3.34, "asymmetry": 0.14}, "C7": {"Vzz_1e21_V_per_m2": -2.05, "asymmetry": 0.43}, "C8": {"Vzz_1e21_V_per_m2": 2.88, "asymmetry": 0.14}, "C9": {"Vzz_1e21_V_per_m2": -2.33, "asymmetry": 0.23}, "H1": {"Vzz_1e21_V_per_m2": 2.9, "asymmetry": 0.08, "isotope": "2H", "quadrupole_coupling_size_MHz": 0.2, "highest_NQR_line_MHz": 0.154}, "H2": {"Vzz_1e21_V_per_m2": 2.92, "asymmetry": 0.06, "isotope": "2H", "quadrupole_coupling_size_MHz": 0.202, "highest_NQR_line_MHz": 0.154}, "H3": {"Vzz_1e21_V_per_m2": 2.89, "asymmetry": 0.08, "isotope": "2H", "quadrupole_coupling_size_MHz": 0.2, "highest_NQR_line_MHz": 0.153}, "H4": {"Vzz_1e21_V_per_m2": 2.87, "asymmetry": 0.1, "isotope": "2H", "quadrupole_coupling_size_MHz": 0.198, "highest_NQR_line_MHz": 0.153}, "H5": {"Vzz_1e21_V_per_m2": 2.75, "asymmetry": 0.06, "isotope": "2H", "quadrupole_coupling_size_MHz": 0.19, "highest_NQR_line_MHz": 0.145}, "H6": {"Vzz_1e21_V_per_m2": 2.83, "asymmetry": 0.06, "isotope": "2H", "quadrupole_coupling_size_MHz": 0.196, "highest_NQR_line_MHz": 0.15}, "O": {"Vzz_1e21_V_per_m2": 25.1, "asymmetry": 0.5, "isotope": "17O", "quadrupole_coupling_size_MHz": 15.5, "highest_NQR_line_MHz": 4.46}, "N": {"Vzz_1e21_V_per_m2": 3.5, "asymmetry": 0.43, "isotope": "14N", "quadrupole_coupling_size_MHz": 1.73, "highest_NQR_line_MHz": 1.48}, "I": {"Vzz_1e21_V_per_m2": 123, "asymmetry": 0.18, "Vzz_axis": "towards a neighbouring C", "isotope": "127I", "quadrupole_coupling_size_MHz": 2054, "highest_NQR_line_MHz": 612}}}, "structure": {"cell": {"a": 7.108, "b": 8.162, "c": 15.089, "beta": 112.15}, "sites": [["C", "4e", 0.1336, 0.1997, 0.417], ["C", "4e", 0.1503, 0.2122, 0.9967], ["C", "4e", 0.183, 0.5591, 0.8463], ["C", "4e", 0.1922, 0.0335, 0.4268], ["C", "4e", 0.2149, 0.2115, 0.5856], ["C", "4e", 0.2432, 0.7199, 0.8563], ["C", "4e", 0.2632, 0.5424, 0.019], ["C", "4e", 0.3158, 0.7076, 0.4473], ["C", "4e", 0.3275, 0.7077, 0.0285], ["H", "4e", 0.0782, 0.2546, 0.3465], ["H", "4e", 0.1123, 0.0834, 0.9929], ["H", "4e", 0.1297, 0.4989, 0.7771], ["H", "4e", 0.226, 0.2276, 0.1509], ["H", "4e", 0.241, 0.7084, 0.2953], ["H", "4e", 0.3676, 0.5818, 0.4536], ["O", "4e", 0.3094, 0.5155, 0.1796], ["N", "4e", 0.264, 0.0518, 0.5968], ["I", "4e", 0.4635, 0.659, 0.6575]], "relaxed_in": "r²SCAN+rVV10", "starting_structure": "a measured one from the Crystallography Open Database"}, "ground_state": {"method": "r²SCAN+rVV10", "program": "dft", "energy_above_hull_meV_per_atom": 395, "magnetic_order": "none"}, "notes_on_the_results": {"notes": ["By Löwdin's projections, I's p orbital along the axis of Vzz holds 1.02 electrons, and the two across it 1.93 each on average. These counts move charge from anions to cations, so they compare only between sites with like neighbours, and to about 0.03 electron. In our tests such counts followed large changes of a gradient, but not always those of about 10%."]}, "run_times": {"this_property": ["r²SCAN+rVV10 single point with electric field gradients (72 atoms, 48 k-points): 28 s on 16 vCPUs (Intel Xeon).", "r²SCAN+rVV10 single point (72 atoms, 48 k-points): 63 s on 16 vCPUs (Intel Xeon).", "Together these used 24 vCPU-minutes."]}}